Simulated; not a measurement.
{"formula": "Tm2CdS4", "space_group": "Fd-3m", "property": "relaxed structure and ground state", "method": {"name": "optB88-vdW", "program": "VASP 6.6.1", "in_general": "The crystal is relaxed with density functional theory in VASP, a plane-wave PAW code, using optB88-vdW, a nonlocal van der Waals functional, with spin. DFT starts from a learned potential's guess (PET-MAD or PET-OMat) where that lies near the starting structure, and from the starting structure too where the guess goes far. A few collinear magnetic orders are tried wherever a moment survives, and the relaxation keeps the starting symmetry unless such an order lowers it. All this is at 0 K, for perfectly ordered crystals, without zero-point energy, spin–orbit coupling or a Hubbard U. VASP gives the energies, forces and stresses, and our own optimiser moves the atoms and the cell, with the stress corrected for the finite cutoff.", "caveats": ["Tm's empty 4f level may really lie below the conduction band, and narrow the gap.", "Holding 4f in the core can leave false steps in formation energy against La and Lu, which keep it in the valence. We haven't measured them in optB88-vdW. A frozen 4f shell overstates the lanthanides' contraction. In our r²SCAN tests against measured cells, insulators' volumes were typically 2% too large with Pr or Nd and 1 to 2% too small with Dy to Tm, against 0.5% too large with Y, La or Lu.", "Our PAW files hold the 4f electrons of Tm in the core, as those of a trivalent ion, so its 4f moments and levels are left out unless a method treats that shell by name."]}, "notes": ["Tm is calculated as trivalent, with its 4f electrons held in the core, so their moment and levels are left out."], "values": {"volume_Å3_per_atom": 24.7, "density_g_per_cm3": 5.56, "formation_energy_eV_per_atom": -1.806, "band_gap_eV": 1.14, "least_direct_gap_eV": 1.14, "magnetic_order_without_4f_moments": "none"}, "structure": {"origin_choice": 2, "cell": {"a": 11.142}, "sites": [["Tm", "16c", 0, 0, 0], ["Cd", "8b", 0.375, 0.375, 0.375], ["S", "32e", 0.2421, 0.2421, 0.2421]], "relaxed_in": "optB88-vdW", "starting_structure": "a calculated one from the Materials Project", "before_relaxation": {"space_group": "Fd-3m", "origin_choice": 2, "cell": {"a": 11.115}, "sites": [["Tm", "16c", 0, 0, 0], ["Cd", "8b", 0.375, 0.375, 0.375], ["S", "32e", 0.242, 0.242, 0.242]]}}, "notes_on_the_results": {"notes": ["Relaxed Tm₂CdS₄: space group Fd-3m, 14 atoms in the primitive cell, 24.70 Å³ per atom, 5.56 g/cm³", "Neighbours: Tm has 6 S at 2.70 Å [TmS₆ octahedron, angles 86 to 94°]. Cd has 4 S at 2.56 Å [CdS₄ tetrahedron]. S has 1 Cd at 2.56 Å and 3 Tm at 2.70 Å. The shortest Tm–Tm distance is 3.94 Å.", "Formation energy: −1.806 eV per atom, from hcp Tm (space group P6_3/mmc), hcp Cd (space group P6_3/mmc) and orthorhombic S₈ (space group Fddd).", "Holding 4f in the core can leave false steps in formation energy against La and Lu, which keep it in the valence. We haven't measured them in optB88-vdW. A frozen 4f shell overstates the lanthanides' contraction. In our r²SCAN tests against measured cells, insulators' volumes were typically 2% too large with Pr or Nd and 1 to 2% too small with Dy to Tm, against 0.5% too large with Y, La or Lu. Tm's empty 4f level may really lie below the conduction band, and narrow the gap.", "Magnetism: no moments survive from a start with parallel spins. Tm's 4f moment is left out, since its 4f electrons are held in the core.", "Band gap (optB88-vdW): 1.14 eV, direct, at Γ."]}, "run_times": {"this_calculation": ["The learned potential PET-OMat, first guess at the structure, which DFT may not use (14 atoms): 7 s on 4 vCPUs (AMD EPYC).", "VASP, optB88-vdW single point, 2 runs (14 atoms): 49 s (16 k-points, spin-polarised, light settings) and 1.9 min (4×4×4 k-mesh) on 16 vCPUs (AMD EPYC).", "The learned potential PET-OMat, finite-difference Hessian to precondition DFT's relaxation (14 atoms): 10 s on 4 vCPUs (AMD EPYC).", "VASP, optB88-vdW relaxation (14 atoms, 16 k-points, 3 steps): 1.7 min on 16 vCPUs (AMD EPYC).", "VASP, optB88-vdW single point with band energies (14 atoms, 3×3×3 k-mesh, bands at 22 k-points): 1.7 min on 16 vCPUs (AMD EPYC).", "Together these used 1.7 vCPU-hours."]}}